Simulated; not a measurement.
{"formula": "ZrIrAs", "space_group": "Imm2", "property": "Mössbauer parameters", "of": {"nucleus": "193Ir"}, "method": {"name": "r²SCAN", "program": "dft", "known_error": "These runs use's own PAW data, which differ from the ground state's."}, "notes": ["Spin–orbit coupling is left out, which can move the gradients at and beside Ir. In our tests it moved some heavy elements' by next to nothing, and Bi's in Bi₂Se₃ by over half."], "structure": {"cell": {"a": 4.138, "b": 6.954, "c": 7.245}, "sites": [["Zr", "2a", 0, 0, 0], ["Zr", "2b", 0, 0.5, 0.0736], ["Ir", "4d", 0, 0.2002, 0.3664], ["As", "4d", 0, 0.2577, 0.6969]], "relaxed_in": "r²SCAN", "starting_structure": "a calculated one from the Alexandria database"}, "values": {"sites": {"Ir": {"isomer_shift_mm_per_s": 0.06, "quadrupole_splitting_mm_per_s": 1.63, "Vzz_1e21_V_per_m2": 10.5, "asymmetry": 0.27, "Vzz_axis": "at 54° to its shortest bond (to As)"}}}, "ground_state": {"method": "r²SCAN", "program": "dft", "energy_above_hull_meV_per_atom": 68, "magnetic_order": "none"}, "notes_on_the_results": {"notes": ["The parameters are for atoms at rest. Velocities are for the γ ray of 73 keV. The splitting has the sign of eQVzz, for the ground level's tabulated quadrupole moment Q of +751 mb (Stone, IAEA, INDC(NDS)-0833, 2021).", "By Löwdin's projections in the DFT code, Ir's d orbitals hold 8.08 electrons, and dxy + dx²−y² − (dxz + dyz)/2 − dz² is +0.02, with z along the axis of Vzz. These counts move charge from anions to cations, so they compare only between sites with like neighbours, and to about 0.03 electron. A positive imbalance makes Vzz more positive, but uneven p orbitals, which aren't counted, often outweigh it.", "The isomer shift is against Ir metal, from the density at the nucleus by a straight line that is fitted to the measured shifts of 7 sites. So few sites make the known error itself unsure, and five of them are complex ions, which we calculated in salts of our own choice.", "The remaining notes are on the crystal's structure and ground state.", "The crystal lies 68 meV per atom above another structure of this formula, one from the Materials Project in space group F-43m."]}, "run_times": {"this_property": ["r²SCAN single point with electric field gradients (6 atoms, 4,000 k-points): 2.9 min on 4 vCPUs (Intel Xeon).", "r²SCAN single point with electric field gradients on a coarser k-mesh as a check (6 atoms, 2,048 k-points): 84 s on 4 vCPUs (Intel Xeon).", "r²SCAN single point (6 atoms, 864 k-points): 53 s on 4 vCPUs (Intel Xeon).", "Together these used 21 vCPU-minutes."]}}